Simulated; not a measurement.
{"formula": "Hf2Ru3Sb2", "space_group": "R3m", "property": "band gap under pressure", "method": {"name": "r²SCAN, from cells of slightly less and more volume with the shape and atoms relaxed, at 0 K", "program": "dft", "known_error": "In our tests of r²SCAN on nine mostly stiff crystals without moments, the gap's dE/d ln V was on average 1.0 eV from the measured one and its dE/dP 7 meV per GPa, though a soft crystal's error per GPa can be many times that."}, "notes": ["The slopes leave out spin–orbit coupling, which can change them."], "caution": "Some of these results are doubtful; see the notes after them.", "values": {"gap_slope_with_pressure_meV_per_GPa": 7.0, "gap_slope_with_log_volume_eV": -1.32, "least_direct_gap_slope_with_log_volume_eV": null, "hydrostatic_bulk_modulus_GPa": 188}, "structure": {"cell": {"a": 4.481, "c": 21.853}, "sites": [["Hf", "3a", 0, 0, 0], ["Hf", "3a", 0, 0, 0.4928], ["Ru", "3a", 0, 0, 0.1245], ["Ru", "3a", 0, 0, 0.6189], ["Ru", "3a", 0, 0, 0.8731], ["Sb", "3a", 0, 0, 0.2517], ["Sb", "3a", 0, 0, 0.7433]], "relaxed_in": "r²SCAN", "starting_structure": "a calculated one from the Open Quantum Materials Database"}, "ground_state": {"method": "r²SCAN", "program": "dft", "energy_above_hull_meV_per_atom": 0, "band_gap_eV": 0.71, "band_gap_with_spin_orbit_eV": 0.68, "magnetic_order": "none"}, "notes_on_the_results": {"notes": ["With 2% less and more volume (steps of 0.02 in ln V), and the shape and atoms relaxed, the pressure changes by +3.93 and −3.58 GPa, which is a bulk modulus of 188 GPa. Each 1% of volume changes a by 0.32% and c by 0.36%.", "The r²SCAN gap changes by +26 meV when squeezed and by −26 meV when stretched, so dE/d ln V is −1.32 eV and dE/dP is 7.0 meV per GPa.", "The least direct gap changes by +39 meV when squeezed and by −127 meV when stretched. Those make no single slope. The squeezed side alone gives a dE/d ln V of −1.93 eV and the stretched side −6.34, and neither counts as a result.", "The remaining notes are on the crystal's structure and ground state.", "Without spin–orbit coupling, a narrow gap in r²SCAN of a compound of Sb, Te, Hg or Tl can be too wide as well as too narrow."]}, "run_times": {"this_property": ["r²SCAN relaxation in a fixed cell, 5 runs (7 atoms, 338 k-points): from 29 s (3 steps) to 47 s (5 steps) on 4 vCPUs (AMD EPYC), summing to 2.9 min.", "r²SCAN single point with band energies, 3 runs (7 atoms, 196 k-points, bands at 42 k-points): 14 to 17 s each on 4 vCPUs (AMD EPYC), summing to 48 s.", "Together these used 15 vCPU-minutes."]}}